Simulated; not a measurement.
{"formula": "C16H15AgN4O3S", "space_group": "P-1", "property": "orbital make-up of the electronic states", "method": {"name": "r²SCAN+rVV10, with Löwdin's projections of the states", "program": "our DFT code", "known_error": "In our tests on 61 crystals, our DFT code and VASP agreed within 0.05 eV on a centre and 1 point on a share nine times in ten, but another choice of orbitals often changes a share by 10 to 60% of itself, and typically moves a centre by 0.1 eV, or by 0.3 for an early metal's d and 0.7 for a metal's p."}, "notes": ["Our DFT code projects the states on free atoms' orbitals, made orthogonal by Löwdin's method, and our own script averages over energy, so counts and shares are approximate.", "A shell's centre is the mean energy of the middle 80% of its filled states, over all its element's atoms, and its marks are the means around their 10% and 90% points. Its count includes its share of the bonds, so a formally empty shell has one too.", "Energies are from the valence-band top, and states are counted down to −12 eV. A shell may have gaps between its marks, so its centre is a mean and needn't be a level. Weight in a distant band can pull a mark far out, and the centre too.", "The shares of the highest filled and the lowest empty state are means over any states that are degenerate with them. Those within 0.3 eV can differ, since a flatter band nearby can outweigh that state.", "The rest of the states lies in shells that aren't named, such as most elements' outer s, or in no orbital, as between the atoms. Most metals' empty p shells aren't projected on, so their neighbours' counts and shares take in part of that weight.", "The remaining notes are on the crystal's structure and ground state.", "r²SCAN+rVV10 puts Cu's and Ag's filled d levels too high, so such a compound's gap is typically 0.6 to 1.1 eV too narrow, and can close."], "caution": "Some of these results are doubtful; see the notes after them.", "values": {"filled_shells": {"Ag 4d": {"electrons_per_atom": 9.8, "centre_eV": -1.67, "lower_mark_eV": -3.7, "upper_mark_eV": -0.6}, "C 2p": {"electrons_per_atom": 2.9, "centre_eV": -5.32, "lower_mark_eV": -9.8, "upper_mark_eV": -1.4}, "O 2p": {"electrons_per_atom": 4.9, "centre_eV": -3.3, "lower_mark_eV": -7.0, "upper_mark_eV": -1.1}, "N 2p": {"electrons_per_atom": 3.1, "centre_eV": -5.59, "lower_mark_eV": -10.3, "upper_mark_eV": -1.0}, "H 1s": {"electrons_per_atom": 0.7, "centre_eV": -6.33, "lower_mark_eV": -10.0, "upper_mark_eV": -3.7}, "S 3p": {"electrons_per_atom": 1.3, "centre_eV": -6.61, "lower_mark_eV": -7.2, "upper_mark_eV": -4.5}}, "shares_within_0.3_eV_of_the_valence_band_top_percent": {"C 2p": 36, "Ag 4d": 33, "N 2p": 15, "O 2p": 10, "the rest": 6}, "shares_within_0.3_eV_of_the_conduction_band_bottom_percent": {"C 2p": 68, "N 2p": 26, "H 1s": 1, "Ag 4d": 1, "the rest": 5}, "shares_of_the_highest_filled_state_percent": {"Ag 4d": 37, "C 2p": 28, "N 2p": 15, "O 2p": 13, "the rest": 7}, "shares_of_the_lowest_empty_state_percent": {"C 2p": 67, "N 2p": 24, "H 1s": 1, "Ag 4d": 1, "the rest": 6}}, "structure": {"cell": {"a": 6.834, "b": 9.959, "c": 12.676, "alpha": 89.19, "beta": 100.85, "gamma": 96.14}, "sites": [["Ag", "2i", 0.0749, 0.0782, 0.1959], ["C", "2i", 0.0732, 0.3935, 0.3121], ["C", "2i", 0.0794, 0.5259, 0.3426], ["C", "2i", 0.0906, 0.4015, 0.6835], ["C", "2i", 0.1105, 0.6683, 0.7441], ["C", "2i", 0.1245, 0.6501, 0.0893], ["C", "2i", 0.2343, 0.9072, 0.4362], ["C", "2i", 0.2769, 0.8175, 0.5185], ["C", "2i", 0.2703, 0.4596, 0.7402], ["C", "2i", 0.2827, 0.5962, 0.7709], ["C", "2i", 0.3637, 0.9223, 0.3619], ["C", "2i", 0.3783, 0.1109, 0.7164], ["C", "2i", 0.4447, 0.7424, 0.5285], ["C", "2i", 0.4337, 0.6915, 0.8232], ["C", "2i", 0.4275, 0.2445, 0.5436], ["C", "2i", 0.4496, 0.9391, 0.8603], ["C", "2i", 0.4676, 0.1533, 0.6292], ["O", "2i", 0.07, 0.1562, 0.8605], ["O", "2i", 0.1398, 0.2355, 0.0466], ["O", "2i", 0.1782, 0.8968, 0.0254], ["N", "2i", 0.1546, 0.7976, 0.7774], ["N", "2i", 0.3495, 0.8075, 0.8247], ["N", "2i", 0.3525, 0.0042, 0.2761], ["N", "2i", 0.4908, 0.0191, 0.7691], ["H", "2i", 0.0092, 0.573, 0.1059], ["H", "2i", 0.0736, 0.2965, 0.6592], ["H", "2i", 0.1069, 0.9655, 0.428], ["H", "2i", 0.181, 0.8035, 0.5776], ["H", "2i", 0.1937, 0.6181, 0.0244], ["H", "2i", 0.2021, 0.3367, 0.3304], ["H", "2i", 0.2173, 0.5775, 0.3871], ["H", "2i", 0.237, 0.6725, 0.1617], ["H", "2i", 0.2501, 0.1383, 0.7465], ["H", "2i", 0.3005, 0.303, 0.5352], ["H", "2i", 0.351, 0.9904, 0.9004], ["H", "2i", 0.3984, 0.4023, 0.7607], ["H", "2i", 0.4091, 0.0744, 0.0866], ["H", "2i", 0.4107, 0.3128, 0.1407], ["H", "2i", 0.4694, 0.6723, 0.5947], ["S", "2i", 0.0149, 0.8007, 0.0488]], "relaxed_in": "r²SCAN+rVV10", "starting_structure": "a measured one from the Crystallography Open Database"}, "ground_state": {"method": "r²SCAN+rVV10", "program": "our DFT code", "energy_above_hull_meV_per_atom": 260, "magnetic_order": "none"}, "notes_on_the_results": {"notes": ["What a shell has below the lowest energy that is counted, as in the 2s bands of N, O and F, is left out, so its count can be short. That limit may run through a band here, so the marks and centres of N 2p and H 1s may depend on it."]}, "run_times": {"this_property": ["Our DFT code, r²SCAN+rVV10 single point with density of states (80 atoms, 36 k-points, 270-point k-mesh for the density of states): 5.5 min on 16 vCPUs (AMD EPYC)."]}}